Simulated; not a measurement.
{"formula": "Fe2VSe4", "space_group": "Cm", "property": "relaxed structure and formation energy", "method": {"name": "r²SCAN", "program": "dft", "known_error": "On compounds other than oxides and halides in our tests, it missed measured formation enthalpies by 0.06 eV per atom and volumes by 1.6% on average. Its competing phases and elements may have used any of our builds. Put on one zero, their energies agreed within 0.13 meV per atom in nine of ten, but about one magnetic run in fifty ended in another state."}, "notes": ["A learned potential took the relaxation's first steps, and DFT finished it. No distortion of lower symmetry was looked for, except any that an order of spins or orbitals brings, so the crystal may be unstable against one.", "The hull is built from a list of measured and predicted phases of these elements, in the same method. Most of those were relaxed by a learned potential and then loosely by DFT, which in a few left the potential's cell as it was.", "In our tests the cohesive energies of 22 transition metals missed by 0.4 eV per atom on average, and a compound carries its elements' errors in proportion.", "A label such as Fe1 counts that element's sites, in the structure's order.", "The formation energy is relative to ferromagnetic bcc Fe, bcc V and trigonal Se.", "Its gap is called direct or indirect in the zone of the magnetic cell, which is twice as large as the crystal's primitive cell and folds its bands.", "r²SCAN's large moments can open a gap in a chalcogenide or pnictide of Fe, Co or Ni that is really a metal, as FeSe is, though a real gap may also be over twice as wide.", "r²SCAN can choose the wrong magnetic order, or give one to a crystal that really has none."], "structure": {"cell": {"a": 13.228, "b": 3.636, "c": 6.335, "beta": 117.88}, "sites": [["Fe", "2a", 0, 0, 0], ["Fe", "2a", 0.2581, 0, 0.3185], ["V", "2a", 0.5026, 0, 0.5976], ["Se", "2a", 0.1387, 0, 0.8535], ["Se", "2a", 0.3677, 0, 0.7668], ["Se", "2a", 0.6174, 0, 0.3325], ["Se", "2a", 0.8871, 0, 0.2816]], "relaxed_in": "r²SCAN", "before_relaxation": {"source": "a calculated one from the Materials Project", "space_group": "Cm", "cell": {"a": 12.928, "b": 3.394, "c": 6.134, "beta": 116.61}, "sites": [["Fe", "2a", 0, 0, 0], ["Fe", "2a", 0.2577, 0, 0.3242], ["V", "2a", 0.5107, 0, 0.6379], ["Se", "2a", 0.1512, 0, 0.8799], ["Se", "2a", 0.3612, 0, 0.7663], ["Se", "2a", 0.6194, 0, 0.3418], ["Se", "2a", 0.8966, 0, 0.2963]]}}, "values": {"formation_energy_eV_per_atom": -0.568, "energy_above_hull_meV_per_atom": 66, "cohesive_energy_eV_per_atom": 4.01, "band_gap_eV": 0.09, "gap_is_direct": false, "least_direct_gap_eV": 0.22, "density_g_per_cm3": 5.9, "volume_Å3_per_atom": 19.24, "magnetic_order": "antiferromagnetic", "kind_of_order_is_decided_in_this_method": true, "net_moment_μB_per_formula_unit": 0.0, "dimensions_of_bonding": 3, "is_polar": true, "nearest_neighbours_Å": {"Fe–Se": 2.41, "V–Se": 2.47}, "neighbours": {"Fe1": "6 Se at 2.41 to 2.81 Å, 1 Fe at 3.05 Å and 2 V at 3.14 Å [FeSe₆ octahedron, uneven bonds, angles 78 to 103°]", "Fe2": "6 Se at 2.51 to 2.63 Å and 1 V at 2.87 Å [FeSe₆ octahedron]", "V": "6 Se at 2.47 to 2.74 Å and 3 Fe (1 at 2.87 and 2 at 3.14 Å) [VSe₆ octahedron, uneven bonds, angles 80 to 99°]", "Se1": "2 Fe at 2.41 and 2.61 Å and 2 V at 2.54 Å", "Se2": "1 V at 2.47 Å and 3 Fe (2 at 2.48 and 1 at 2.51 Å)", "Se3": "4 Fe (2 at 2.63 and 2 at 2.66 Å) and 1 V at 2.74 Å", "Se4": "3 Fe (2 at 2.58 and 1 at 2.81 Å) and 2 V at 2.61 Å"}, "shortest_distances_of_other_pairs_Å": {"V–V": 3.64}, "lowest_mixture_of_other_formulas": [{"formula": "Fe4Se5", "space_group": "P4/n", "share_of_atoms": 0.643, "formation_energy_eV_per_atom": -0.429, "structure_is_from": "our own calculations"}, {"formula": "V5Se8", "space_group": "C2/m", "share_of_atoms": 0.232, "formation_energy_eV_per_atom": -0.98, "structure_is_from": "the Materials Project"}, {"formula": "V3Se4", "space_group": "C2/m", "share_of_atoms": 0.125, "formation_energy_eV_per_atom": -1.047, "structure_is_from": "the Materials Project"}], "energy_above_that_mixture_meV_per_atom": 66}, "notes_on_the_results": {"notes": ["Through its 6 Se, Fe1 shares a face with 1 Fe, edges with 2 Fe and 4 V, and corners with 6 Fe (Fe–Se–Fe 123 to 129°). Through its 6 Se, Fe2 shares faces with 1 Fe and 1 V, edges with 2 Fe, and corners with 6 Fe (Fe–Se–Fe 123 to 129°) and 6 V. Through its 6 Se, V shares a face with 1 Fe, edges with 4 Fe and 2 V, and corners with 6 Fe.", "Another structure of this formula, one from the Materials Project in space group C2/m, lies 15 meV per atom above the crystal."]}, "run_times": {"relaxation_and_ground_state": ["The learned potential PET-OMat, first guess at the structure, which DFT may not use (7 atoms): 11 s on 4 vCPUs (AMD EPYC).", "r²SCAN single point (7 atoms, 80 k-points, spin-polarised): 5.1 min on 4 vCPUs (Intel Xeon).", "r²SCAN single point (7 atoms, 384 k-points, spin-polarised, light settings): 63 s on 16 vCPUs (Intel Xeon).", "r²SCAN relaxation, 7 runs (spin-polarised): from 28 s (7 atoms, 288 k-points, 4 steps) to 3.1 min (14 atoms, 225 k-points, 8 steps) on 16 vCPUs (Intel Xeon), summing to 8.6 min.", "r²SCAN single point (7 atoms, 384 k-points, light settings): 28 s on 4 vCPUs (Intel Xeon).", "r²SCAN single point, 32 runs (spin-polarised): from 18 s (7 atoms, 384 k-points, light settings) to 92 s (14 atoms, 200 k-points, light settings) on 16 vCPUs (Intel Xeon), summing to 24 min.", "r²SCAN single point with band energies, 3 runs (14 atoms, 384 k-points, spin-polarised): from 56 s (bands at 30 k-points) to 2.1 min (bands at 226 k-points) on 16 vCPUs (Intel Xeon), summing to 4.4 min.", "Together these used 11 vCPU-hours."]}}